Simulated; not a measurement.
{"formula": "Sr2CuTaO6", "space_group": "C2/m", "property": "elastic stiffness", "method": {"name": "r²SCAN, from the stresses under strains of about 1% with the atoms relaxed, at 0 K", "program": "dft", "known_error": "In our tests of r²SCAN on semiconductors and insulators without moments, the bulk modulus was typically 6% from the measured one (167 crystals), and the shear modulus 4%, mostly too high (57)."}, "notes": ["The constants are the independent ones, in Voigt's notation, with x along a and y in the plane of a and b.", "The first three moduli are a polycrystal's, as Hill's means of Reuss's and Voigt's bounds, and they give the sound speeds and the Debye temperature. The hydrostatic bulk modulus is a single crystal's, in the limit of zero pressure. The minimum conductivity is Cahill's estimate of what vibrations alone would carry in the same solid fully disordered, at high temperature, and isn't the crystal's.", "An elastically stable crystal can still have unstable vibrations.", "The values leave out spin–orbit coupling.", "The remaining notes are on the crystal's structure and ground state.", "In our tests on oxides and fluorides of Cu or Ag that is beyond divalent, the gap in r²SCAN was typically 45 to 65% narrower than HSE06's, which may itself be too wide."], "caution": "Some of these results are doubtful; see the notes after them.", "values": {"bulk_modulus_GPa": 117, "shear_modulus_GPa": 54.2, "young_modulus_GPa": 141, "poisson_ratio": 0.3, "elastically_stable": true, "elastic_constants_GPa": {"C11": 160, "C12": 90.0, "C13": 68.2, "C22": 292, "C23": 107, "C33": 287, "C44": 73.1, "C55": 34.5, "C66": 46.6, "C15": -32.0, "C25": -24.9, "C35": -43.3, "C46": -19.3}, "density_g_per_cm3": 6.72, "hydrostatic_bulk_modulus_GPa": 93.2, "bulk_modulus_bounds_GPa": [93.2, 141], "shear_modulus_bounds_GPa": [45.9, 62.4], "universal_anisotropy_index": 2.3, "bulk_over_shear_modulus": 2.16, "young_moduli_along_x_y_z_GPa": [113, 223, 211], "linear_compressibilities_along_x_y_z_per_TPa": [6.37, 1.23, 3.12], "longitudinal_sound_speed_km_per_s": 5.31, "transverse_sound_speed_km_per_s": 2.84, "mean_sound_speed_km_per_s": 3.17, "debye_temperature_K": 404, "minimum_lattice_thermal_conductivity_W_per_m_K": 1.1}, "structure": {"cell": {"a": 10.465, "b": 5.33, "c": 5.331, "beta": 120.96}, "sites": [["Sr", "4i", 0.2502, 0, 0.7323], ["Cu", "2a", 0, 0, 0], ["Ta", "2d", 0, 0.5, 0.5], ["O", "4i", 0.2856, 0, 0.2241], ["O", "8j", 0.0386, 0.2404, 0.2777]], "relaxed_in": "r²SCAN", "starting_structure": "a calculated one from the Alexandria database"}, "ground_state": {"method": "r²SCAN", "program": "dft", "energy_above_hull_meV_per_atom": 63, "magnetic_order": "none"}, "notes_on_the_results": {"notes": ["The crystal is so anisotropic that its polycrystal's moduli are only a rough guide."]}, "run_times": {"this_property": ["r²SCAN relaxation in a fixed cell for the elastic constants, 9 runs (10 atoms, 432 k-points): from 10 s to 54 s (both of those: 5 steps) on 16 vCPUs, summing to 3.9 min.", "r²SCAN single point for the elastic constants (10 atoms, 432 k-points): 18 s on 4 vCPUs (Intel Xeon).", "Together these used 63 vCPU-minutes."]}}